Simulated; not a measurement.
{"formula": "CaCu3Fe2Sb2O12", "space_group": "Pn-3", "property": "lattice thermal conductivity", "of": {"temperature_K": 600}, "method": {"name": "the phonons' Boltzmann equation with three-phonon, four-phonon and isotope scattering but none by spins, and wave-like tunnelling between branches, on forces from r²SCAN+U", "program": "The DFT code, phono3py 4.13 and FourPhonon 1.3, with our own scripts for the force constants", "known_error": "In our test of r²SCAN near 300 K on 44 crystals that are bonded in three dimensions, it lay typically 13% above single crystals' measured values and 50% above polycrystals', and one in ten was off by a factor of 2. None of those was a metal or a magnet, or held hydrogen."}, "notes": ["The crystal is taken as perfectly ordered, and any mixing of its elements on one kind of site, as in a solid solution, would usually lower the conductivity, and greatly if their masses differ widely.", "The conductivity is a mean over directions, for the perfect lattice as it is at 0 K, whether or not that survives to this temperature.", "The force constants were fitted to the forces in 36 randomly displaced supercells, with Born charges found by perturbation theory with PBEsol+U, on the crystal as relaxed in that, with a U of 7 eV on Cu and 3.5 eV on Fe.", "The forces are those of the ferrimagnetic state that was calculated, at 0 K. Heat that the spins carry is left out, and so is their scattering of phonons. That scattering would lower the lattice's part, above all where the spins are disordered. In our test at 300 K, MnF₂, MnO and MnTe, and NiO and Fe₂O₃ with a U, came out at 0.7 to 1.4 times their measured conductivities, but Cr₂O₃ at 3.4 times.", "The strongest bonds set the cubic forces' share, which says little of a loosely held atom.", "The carriers' medians are weighted by the heat that each mode carries, and that of the free path needn't be the product of the other two. These medians follow whichever modes still carry the heat, so more scattering can raise them.", "Branches are counted from the lowest at each wavevector.", "The phonons' mesh has 125 wavevectors, and a listed mode's share of the heat is that of all its equivalent wavevectors together. The modes nearest Γ also stand for the longer waves that the mesh misses, so their shares, and those of the lowest frequencies, depend on the mesh.", "Tunnelling between branches is in the conductivity, and is left out of the shares of the heat and of the medians.", "The heat capacity and the diffusivity too are the vibrations' alone.", "Wavevectors q are in the reciprocal axes of the conventional cell.", "The values leave out spin–orbit coupling.", "The remaining notes are on the crystal's structure and ground state.", "r²SCAN binds monovalent Cu in oxides too weakly against divalent Cu and the metal, by about 0.1 eV for each Cu atom in our test against measurement. So it makes Cu₂O unstable against CuO and Cu, though the real one is stable.", "r²SCAN+U can choose the wrong magnetic order, or give one to a crystal that really has none."], "caution": "The crystal's structure or ground state is in some doubt; see the notes after the results.", "values": {"conductivity_W_per_m_K": 4.2, "isotopically_pure_conductivity_W_per_m_K": 4.2, "conductivity_in_100_nm_grains_W_per_m_K": 3.3, "frequency_below_which_heat_is_carried_in_100_nm_grains_cm-1": {"50%": 84, "90%": 205}, "percent_of_heat_by_the_lowest_three_branches_in_100_nm_grains": 75, "lattice_thermal_diffusivity_mm2_per_s": 1.1, "isochoric_heat_capacity_MJ_per_m3_K": 3.64, "heat_carriers": {"median_free_path_nm": 27, "median_speed_km_per_s": 3.8, "median_lifetime_ps": 5.7, "percent_of_heat_capacity_that_carries_half_the_heat": 0.39}, "frequency_below_which_heat_is_carried_cm-1": {"50%": 75, "90%": 176}, "percent_of_heat_by_frequency_cm-1": {"0 to 50": 24, "50 to 100": 50, "100 to 150": 14, "150 to 200": 4, "200 to 250": 3, "250 to 300": 2, "over 300": 4}, "percent_of_heat_by_branch": {"1": 29, "2": 25, "3": 28, "4": 2, "5": 1, "6": 0, "7 to 120": 15}, "modes_that_carry_the_most_heat": [{"branch": 3, "at": "q = (1/5, 1/5, 0)", "equivalent_wavevectors": 12, "frequency_cm-1": 91, "speed_km_per_s": 6.7, "lifetime_ps": 5.8, "percent_of_heat": 11.8}, {"branch": 3, "at": "q = (1/5, 0, 0)", "equivalent_wavevectors": 6, "frequency_cm-1": 66, "speed_km_per_s": 7.1, "lifetime_ps": 7.3, "percent_of_heat": 9.8}, {"branch": 1, "at": "q = (1/5, 1/5, 0)", "equivalent_wavevectors": 12, "frequency_cm-1": 49, "speed_km_per_s": 3.8, "lifetime_ps": 13, "percent_of_heat": 8.6}, {"branch": 1, "at": "q = (1/5, 0, 0)", "equivalent_wavevectors": 6, "frequency_cm-1": 35, "speed_km_per_s": 3.8, "lifetime_ps": 20, "percent_of_heat": 7.7}, {"branch": 2, "at": "q = (1/5, 0, 0)", "equivalent_wavevectors": 6, "frequency_cm-1": 35, "speed_km_per_s": 3.8, "lifetime_ps": 19, "percent_of_heat": 7.5}, {"branch": 2, "at": "q = (1/5, 1/5, 0)", "equivalent_wavevectors": 12, "frequency_cm-1": 52, "speed_km_per_s": 3.9, "lifetime_ps": 7.2, "percent_of_heat": 4.8}, {"branch": 3, "at": "q = (1/5, 1/5, 1/5)", "equivalent_wavevectors": 8, "frequency_cm-1": 108, "speed_km_per_s": 6.2, "lifetime_ps": 4.3, "percent_of_heat": 4.4}, {"branch": 2, "at": "q = (2/5, 1/5, 1/5)", "equivalent_wavevectors": 24, "frequency_cm-1": 84, "speed_km_per_s": 3.4, "lifetime_ps": 3.5, "percent_of_heat": 2.8}], "heat_capacity_weighted_anharmonic_linewidth_percent_of_frequency": 3.8, "cubic_forces_at_classical_thermal_displacements_percent_of_harmonic": 21, "four_phonon_percent_of_heat_carrying_phonons_scattering": 10, "tunnelling_percent_of_conductivity": 22}, "structure": {"origin_choice": 2, "cell": {"a": 7.506}, "sites": [["Ca", "2a", 0.25, 0.25, 0.25], ["Cu", "6d", 0.25, 0.75, 0.75], ["Fe", "4b", 0, 0, 0], ["Sb", "4c", 0.5, 0.5, 0.5], ["O", "24h", 0.0554, 0.5753, 0.7524]], "relaxed_in": "r²SCAN+U (U = 2.5 eV on Fe)", "starting_structure": "a calculated one from the Materials Project"}, "ground_state": {"method": "r²SCAN+U", "program": "dft", "energy_above_hull_meV_per_atom": 21, "magnetic_order": "ferrimagnetic"}, "notes_on_the_results": {"notes": ["The conductivity would be 9% higher without four-phonon scattering, and unchanged in the relaxation-time approximation.", "Our own correction for the longest sound waves, which phono3py's mesh samples poorly, gives 17% of the conductivity.", "The grains' walls are taken to scatter every phonon. The conductivity in grains includes 0.90 W/(m K) of tunnelling, which was calculated again with the walls' scattering added to the modes' widths.", "Tunnelling isn't calculated again for the mean values without four-phonon scattering and with one isotope of each element, but is held at 0.90 W/(m K).", "By the fitted force constants, the lowest optical mode at Γ is 104 cm⁻¹, with 44% of its kinetic energy on Sb, 32% on O and 17% on Ca; and the lowest mode of the waves that double the cell, at X, is 81 cm⁻¹, moving the atoms mostly across the wavevector, with 37% of its kinetic energy on Sb, 24% on O, 22% on Cu and 14% on Fe. A mode can be low because its atoms are heavy, so these shares needn't show which atom is held most loosely.", "A separate calculation of its harmonic spectrum, by frozen waves, found no imaginary mode at its own wavevectors.", "The remaining notes are on the crystal's structure and ground state.", "The crystal has moments on Cu, which has no U, and in our tests on such compounds the gap in r²SCAN+U was typically a third of HSE06's."]}, "run_times": {"this_property": ["Drawing of randomly displaced supercells: 3 s on 4 vCPUs (Intel Xeon).", "r²SCAN+U single point, 40 runs (spin-polarised): from 60 s (120 atoms, 6 k-points) to 6.0 min (200 atoms, 12 k-points) on 16 vCPUs (AMD EPYC), summing to 75 min.", "PBEsol+U single point, 2 runs (40 atoms, 3×3×3 k-mesh, spin-polarised): 20 to 27 s each on 4 vCPUs (AMD EPYC).", "PBEsol+U single point (40 atoms, 5×5×5 k-mesh, spin-polarised): 17 s on 16 vCPUs (AMD EPYC).", "PBEsol+U search for the lowest filling of the orbitals (40 atoms, 2×2×2 k-mesh, spin-polarised, light settings): 2.0 min on 4 vCPUs (AMD EPYC).", "PBEsol+U relaxation (40 atoms, 3×3×3 k-mesh, spin-polarised, 5 steps): 9 s on 16 vCPUs (AMD EPYC).", "PBEsol+U single point with band energies, 2 runs (40 atoms, 5×5×5 k-mesh, spin-polarised): 11 s (bands at 2 k-points) and 26 s (bands at 16 k-points) on 16 vCPUs (AMD EPYC).", "PBEsol+U DFPT permittivity and Born charges with their ground state (40 atoms, 32 k-points, further k-points of its own for the field's response, spin-polarised): 55 s on 16 vCPUs (AMD EPYC).", "phono3py and FourPhonon, phonon Boltzmann transport with three-phonon scattering and randomly sampled four-phonon processes, after a fit of force constants to given forces (40 atoms, 125 three-phonon q-points): 3.4 min on 16 vCPUs (AMD EPYC).", "Together these used 22 vCPU-hours."]}}